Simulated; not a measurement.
{"formula": "Cu10MgO2(PO4)6", "space_group": "P-1", "property": "magnetic ground state among collinear orders", "method": {"name": "r²SCAN+U (U = 3 eV on Cu)", "program": "dft", "known_error": "It can choose the wrong order, or give one to a crystal that really has none, and on three antiferromagnets of divalent Cu in our tests, r²SCAN with a U made the strongest coupling 1.3 to 1.9 times the measured one. Its competing phases and elements may have used any of our builds. Put on one zero, their energies agreed within 0.13 meV per atom in nine of ten, but about one magnetic run in fifty ended in another state."}, "notes": ["The moments are spins alone, and a site's is that within a sphere whose radius is about 0.4 of its atom's shortest bond.", "A label such as Cu5 counts that element's sites, in the structure's order.", "In our tests on ten oxides and oxychlorides of divalent Cu, the gap in r²SCAN with a U missed measured ones by 0.4 eV on average, and was from 1.0 too narrow to 0.4 too wide."], "caution": "Some of these results are doubtful; see the notes after them.", "structure": {"cell": {"a": 6.188, "b": 8.137, "c": 9.779, "alpha": 91.68, "beta": 90.29, "gamma": 91.17}, "sites": [["Cu", "2i", 0.0006, 0.3646, 0.7166], ["Cu", "2i", 0.2499, 0.646, 0.5824], ["Cu", "2i", 0.2541, 0.7122, 0.9547], ["Cu", "2i", 0.2545, 0.927, 0.3911], ["Cu", "2i", 0.4992, 0.6374, 0.2836], ["Mg", "1a", 0, 0, 0], ["P", "2i", 0.2471, 0.3375, 0.3928], ["P", "2i", 0.2476, 0.011, 0.728], ["P", "2i", 0.2509, 0.3599, 0.9905], ["O", "2i", 0.0424, 0.1173, 0.7203], ["O", "2i", 0.0428, 0.3952, 0.3157], ["O", "2i", 0.0521, 0.244, 0.0124], ["O", "2i", 0.2323, 0.5243, 0.07], ["O", "2i", 0.2317, 0.9283, 0.8688], ["O", "2i", 0.2448, 0.4117, 0.5417], ["O", "2i", 0.2467, 0.154, 0.4027], ["O", "2i", 0.25, 0.8832, 0.6097], ["O", "2i", 0.2508, 0.6971, 0.3838], ["O", "2i", 0.2534, 0.4075, 0.8352], ["O", "2i", 0.4446, 0.2606, 0.0274], ["O", "2i", 0.4536, 0.3997, 0.3193], ["O", "2i", 0.4551, 0.1181, 0.7209]], "relaxed_in": "r²SCAN+U (U = 3 eV on Cu)", "starting_structure": "a calculated one from the Materials Project"}, "values": {"magnetic_order": "antiferromagnetic", "kind_of_order_is_decided_in_this_method": true, "net_moment_μB_per_formula_unit": 0.0, "site_moments_μB": {"Cu5": [0.72, -0.72], "Cu4": [0.72, -0.72], "Cu3": [0.72, -0.72], "Cu2": [0.73, -0.73], "Cu1": [0.72, -0.72], "O12": [0.03, -0.03], "O11": [0.04, -0.04], "O4": [0.07, -0.07], "O5": [0.04, -0.04], "O6": [0.06, -0.06], "O8": [0.06, -0.06], "O9": [0.03, -0.03], "O3": [0.04, -0.04], "O2": [0.07, -0.07]}, "list_of_orders": [{"order": "the ground state's order (spins opposed in all of the Cu1–Cu4 pairs at 2.97 Å, all of the Cu4–Cu5 pairs at 2.98 Å, all of the Cu3–Cu5 pairs at 3.63 Å and all of the Cu4–Cu4 pairs at 3.86 Å)", "energy_meV_per_magnetic_atom": -5.3}, {"order": "spins opposed in all of the Cu1–Cu4 pairs at 2.97 Å, all of the Cu4–Cu5 pairs at 2.98 Å, all of the Cu3–Cu5 pairs at 3.63 Å and none of the Cu4–Cu4 pairs at 3.86 Å", "energy_meV_per_magnetic_atom": -5.0}, {"order": "spins opposed in all of the Cu1–Cu4 pairs at 2.97 Å, none of the Cu4–Cu5 pairs at 2.98 Å, all of the Cu3–Cu5 pairs at 3.63 Å and all of the Cu4–Cu4 pairs at 3.86 Å", "energy_meV_per_magnetic_atom": -4.2}, {"order": "parallel spins", "energy_meV_per_magnetic_atom": 0}]}, "ground_state": {"method": "r²SCAN+U", "program": "dft", "energy_above_hull_meV_per_atom": 34}, "notes_on_the_results": {"notes": ["By their coarse meshes of k-points, the list's energies can be several meV off.", "The crystal's relaxation began in space group P1 with 43 atoms in the primitive cell, and ended within 0.03 Å of the higher symmetry of space group P-1.", "Spins are opposed in all of the Cu1–Cu4 pairs at 2.99 Å and in all of the Cu4–Cu5 pairs at 2.99 Å.", "This is the lowest state found from 61 collinear starts. The list's distances and energies, per Cu, are from rougher runs with fewer k-points, on the structure relaxed from parallel spins. With the two compared states relaxed and with the full k-points, this state lies 5.7 meV per Cu below parallel spins. In rougher runs, whose k-points may differ, another magnetic order lies only 2.8 meV per Cu above the one that is given, and has a gap in r²SCAN+U that is about 0.5 eV narrower. The list leaves out further states, from −4.1 up.", "The electrons with a U may settle in several states, and this is the lowest that a search found in this cell."]}}